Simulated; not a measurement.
{"formula": "Sc3InN2", "space_group": "P6_3/mmc", "property": "plasma frequency and Fermi velocity", "method": {"name": "r²SCAN", "program": "The DFT code and BoltzTraP2 26.3.1", "known_error": "In our tests on 28 metals, its plasma frequencies missed the measured ones by 13% in the median and were mostly too high, most of all in the magnets Fe and FeSn, at 1.7 and 2.6 times the measured."}, "notes": ["BoltzTraP2 interpolated the bands from 1450 irreducible k-points. The sums over the Fermi surface are at 300 K, without spin–orbit coupling. The plasma frequency is Drude's, unscreened. All electrons are taken to have one mean free path λ, which isn't calculated. Correlations that make electrons heavier are left out."], "values": {"plasma_frequency_eV": 4.11, "rms_fermi_velocity_1e5_m_per_s": 5.34, "resistivity_times_mean_free_path_1e-16_ohm_m2": 16.6, "lowest_plasma_frequency_eV": 1.09, "highest_plasma_frequency_eV": 4.98, "resistivity_times_mean_free_path_along_best_axis_1e-16_ohm_m2": 11.4, "resistivity_times_mean_free_path_along_worst_axis_1e-16_ohm_m2": 168}, "structure": {"cell": {"a": 3.236, "c": 20.036}, "sites": [["Sc", "2a", 0, 0, 0], ["Sc", "4f", "1/3", "2/3", 0.1235], ["In", "2b", 0, 0, 0.25], ["N", "4f", "1/3", "2/3", 0.5667]], "relaxed_in": "r²SCAN", "starting_structure": "a calculated one from the Open Quantum Materials Database"}, "ground_state": {"method": "r²SCAN", "program": "dft", "energy_above_hull_meV_per_atom": 6, "magnetic_order": "none"}, "notes_on_the_results": {"notes": ["The plasma frequency is 4.98 eV in the ab plane and 1.09 along c, with a root mean square of 4.11. On their own k-mesh, these sums have 0.34 states per eV and atom at the Fermi level.", "The resistivity times λ is 11.4 × 10⁻¹⁶ Ω m² in the ab plane and 168 along c, with a harmonic mean of 16.6."]}, "run_times": {"this_property": ["r²SCAN single point with band energies (12 atoms, 288 k-points, bands at 48 k-points): 18 s on 4 vCPUs (AMD EPYC).", "r²SCAN single point with band energies, 8 runs (12 atoms, 288 k-points): from 10 s (bands at 132 k-points) to 27 s (bands at 1,450 k-points) on 16 vCPUs (AMD EPYC), summing to 2.0 min.", "BoltzTraP2, band interpolation and Boltzmann transport, 5 runs (12 atoms, 4 bands): from 5 s (48 irreducible k-points) to 20 s (1,450 irreducible k-points) on 4 vCPUs (AMD EPYC), summing to 43 s.", "Together these used 36 vCPU-minutes."]}}